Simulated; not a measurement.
{"formula": "BaZrSi3O9", "space_group": "P-6c2", "property": "large polarons", "method": {"name": "r²SCAN, by Fröhlich's model and Feynman's solution of it, from the band masses, the Born charges and the vibrations at Γ", "program": "dft", "known_error": "In our tests on six simple semiconductors and halides, the electrons' coupling lay within 20% of the value that follows from measurements in five (listed by Devreese, arXiv:cond-mat/0004497) and was half of it in CuCl (whose measured phonon we took from memory), and holes, edges of d or f bands and compounds of Pb, Bi or Po weren't tested."}, "notes": ["Masses are in electron masses, at the polar phonons' energy from each band edge, and α is the Fröhlich coupling. The model leaves out short-range forces, which can trap a carrier whatever its α.", "The remaining notes are on the crystal's structure and ground state.", "The gap in r²SCAN is typically 20 to 30% too narrow, by our tests."], "structure": {"cell": {"a": 6.785, "c": 10.059}, "sites": [["Ba", "2a", 0, 0, 0], ["Zr", "2c", "1/3", "2/3", 0], ["Si", "6k", 0.4436, 0.054, 0.25], ["O", "6k", 0.4213, 0.2842, 0.25], ["O", "12l", 0.0857, 0.4061, 0.117]], "relaxed_in": "r²SCAN", "starting_structure": "a calculated one from the Materials Project"}, "values": {"electron_frohlich_coupling": null, "electron_polaron_binding_meV": null, "electron_polaron_mass_m_e": null, "hole_frohlich_coupling": 7.93, "hole_polaron_binding_meV": null, "hole_polaron_mass_m_e": null, "mean_longitudinal_polar_phonon_meV": 59}, "ground_state": {"method": "r²SCAN", "program": "dft", "energy_above_hull_meV_per_atom": 0, "magnetic_order": "none"}, "notes_on_the_results": {"notes": ["ε∞ is 2.86 and ε₀ is 8.89, and 1/ε∞ − 1/ε₀, as a mean over directions, is 0.238. The longitudinal polar modes that screen most lie between 16 and 136 meV. One mean stands for them only roughly.", "Electrons, at Γ: the conductivity mass is 0.71, and α uses ⟨√m⟩² = 0.73. Summed over the polar modes, α is 3.33, and with a mean phonon of 59 meV the length √(ħ/2mω) is 9.4 Å. The polaron is bound by 207 meV, and its mass is 1.5. None of these numbers for the electrons counts as a value, since in r²SCAN another valley at K, or a flat stretch of the band, lies within 0.05 eV of their edge, and the model leaves that out.", "Holes, at K: the conductivity mass is 2.9, and α uses ⟨√m⟩² = 4.2. Summed over the polar modes, α is 7.93, and with a mean phonon of 60 meV the length √(ħ/2mω) is 3.9 Å. The polaron is bound by 572 meV, and its mass is 460. With the band's anisotropy, the coupling is taken to add to the polaron's mass as α = 10.67 would in a round band. By direction and band, the masses run from about 1.3 to 11 or more, so one mass stands for them only roughly. The polaron's binding and mass count as no value, since so strongly coupled a carrier may well trap itself and hop, which a large polaron's model doesn't describe."]}, "run_times": {"this_property": ["r²SCAN DFPT Γ-point phonons, permittivity and Born charges with their ground state (28 atoms, 48 k-points, further k-points of its own for the field's response): 77 s on 16 vCPUs (AMD EPYC).", "r²SCAN single point with band energies, 4 runs (28 atoms, 48 k-points): from 7 s (bands at 17 k-points) to 25 s (bands at 56 k-points) on 16 vCPUs (AMD EPYC), summing to 60 s.", "Together these used 37 vCPU-minutes."]}}